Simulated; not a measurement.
{"formula": "NbVCAs", "space_group": "P-3m1", "property": "plasma frequency and Fermi velocity", "method": {"name": "r²SCAN", "program": "The DFT code and BoltzTraP2 26.3.1", "known_error": "In our tests on 28 metals, its plasma frequencies missed the measured ones by 13% in the median and were mostly too high, most of all in the magnets Fe and FeSn, at 1.7 and 2.6 times the measured."}, "notes": ["BoltzTraP2 interpolated the bands from 216 irreducible k-points. The sums over the Fermi surface are at 300 K, without spin–orbit coupling. The plasma frequency is Drude's, unscreened. All electrons are taken to have one mean free path λ, which isn't calculated. Correlations that make electrons heavier are left out."], "values": {"plasma_frequency_eV": 4.33, "rms_fermi_velocity_1e5_m_per_s": 4.57, "resistivity_times_mean_free_path_1e-16_ohm_m2": 12.4, "lowest_plasma_frequency_eV": 4.12, "highest_plasma_frequency_eV": 4.74, "resistivity_times_mean_free_path_along_best_axis_1e-16_ohm_m2": 10.6, "resistivity_times_mean_free_path_along_worst_axis_1e-16_ohm_m2": 13.5}, "structure": {"cell": {"a": 3.234, "c": 11.564}, "sites": [["Nb", "2d", "1/3", "2/3", 0.1008], ["V", "2d", "1/3", "2/3", 0.4147], ["C", "1a", 0, 0, 0], ["C", "1b", 0, 0, 0.5], ["As", "2d", "1/3", "2/3", 0.7346]], "relaxed_in": "r²SCAN", "starting_structure": "a calculated one from the Open Quantum Materials Database"}, "ground_state": {"method": "r²SCAN", "program": "dft", "energy_above_hull_meV_per_atom": 52, "magnetic_order": "none"}, "notes_on_the_results": {"notes": ["The plasma frequency is 4.12 eV in the ab plane and 4.74 along c, with a root mean square of 4.33. On their own k-mesh, these sums have 0.45 states per eV and atom at the Fermi level.", "The resistivity times λ is 13.5 × 10⁻¹⁶ Ω m² in the ab plane and 10.6 along c, with a harmonic mean of 12.4."]}, "run_times": {"this_property": ["r²SCAN single point with band energies (8 atoms, 576 k-points, bands at 88 k-points): 17 s on 4 vCPUs (Intel Xeon).", "r²SCAN single point with band energies, 2 runs (8 atoms, 576 k-points): 6 s (bands at 216 k-points) and 9 s (bands at 320 k-points) on 16 vCPUs (Intel Xeon).", "BoltzTraP2, band interpolation and Boltzmann transport, 2 runs (8 atoms): 3 s (4 bands, 88 irreducible k-points) and 3 s (5 bands, 216 irreducible k-points) on 4 vCPUs (AMD EPYC).", "Together these used 5.5 vCPU-minutes."]}}